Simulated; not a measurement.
{"formula": "Ca(OH)2", "space_group": "P-3m1", "property": "relaxed structure and ground state", "method": {"name": "vdW-DF3-opt2", "program": "VASP 6.6.1", "in_general": "The crystal is relaxed with density functional theory in VASP, a plane-wave PAW code, using vdW-DF3-opt2, a nonlocal van der Waals functional, with spin. DFT starts from a learned potential's guess (PET-MAD or PET-OMat) where that lies near the starting structure, and from the starting structure too where the guess goes far. A few collinear magnetic orders are tried wherever a moment survives, and the relaxation keeps the starting symmetry unless such an order lowers it. All this is at 0 K, for perfectly ordered crystals, without zero-point energy, spin–orbit coupling or a Hubbard U. VASP gives the energies, forces and stresses, and our own optimiser moves the atoms and the cell, with the stress corrected for the finite cutoff."}, "values": {"volume_Å3_per_atom": 10.6, "density_g_per_cm3": 2.32, "formation_energy_eV_per_atom": -2.006, "band_gap_eV": 4.23, "least_direct_gap_eV": 4.23, "magnetic_order": "none"}, "structure": {"cell": {"a": 3.572, "c": 4.795}, "sites": [["Ca", "1a", 0, 0, 0], ["O", "2d", "1/3", "2/3", 0.239], ["H", "2d", "1/3", "2/3", 0.4422]], "relaxed_in": "vdW-DF3-opt2", "starting_structure": "a measured one from the Crystallography Open Database", "before_relaxation": {"space_group": "P-3m1", "cell": {"a": 3.589, "c": 4.911}, "sites": [["Ca", "1a", 0, 0, 0], ["O", "2d", "1/3", "2/3", 0.2341], ["H", "2d", "1/3", "2/3", 0.4285]]}}, "measured": ["Measured at an unlisted temperature: a = 3.589 Å and c = 4.911 Å (Acta Crystallographica B 49, 812, 1993; COD 1001769). The relaxed volume is 3.3% smaller. In the measured cell, the relaxed fractional coordinates put every atom within 0.07 Å of its measured place."], "notes_on_the_results": {"notes": ["Relaxed Ca(OH)₂: space group P-3m1, 5 atoms in the primitive cell, 10.60 Å³ per atom, 2.32 g/cm³", "Neighbours: Ca has 6 O at 2.36 Å [CaO₆ octahedron, angles 82 to 98°]. O has 1 H at 0.97 Å and 3 Ca at 2.36 Å. H has 1 O at 0.97 Å, and faces 3 O at 2.57 Å (O–H···O 127°). The shortest Ca–Ca distance is 3.57 Å.", "The strongest bonds, judged by their lengths, form layers, and the shortest contact between those is H–H at 2.14 Å. Between atoms other than H it is O–O at 3.24 Å.", "Formation energy: −2.006 eV per atom, from fcc Ca (space group Fm-3m), O₂ molecules and H₂ molecules.", "Magnetism: no moments survive from a start with parallel spins.", "Band gap (vdW-DF3-opt2): 4.23 eV, direct, at Γ."]}, "run_times": {"this_calculation": ["VASP, vdW-DF3-opt2 single point (5 atoms, 100 k-points, spin-polarised, light settings): 14 s on 16 vCPUs (AMD EPYC).", "The learned potential PET-OMat, finite-difference Hessian to precondition DFT's relaxation, 2 runs (5 atoms): 8 to 12 s each on 4 vCPUs (Intel Xeon).", "VASP, vdW-DF3-opt2 relaxation, 2 runs (5 atoms): 38 s (100 k-points, 4 steps) and 43 s (525 k-points, 3 steps) on 16 vCPUs (AMD EPYC).", "VASP, vdW-DF3-opt2 single point with band energies (5 atoms, 240 k-points, bands at 134 k-points): 26 s on 16 vCPUs (AMD EPYC).", "Together these used 34 vCPU-minutes."]}}